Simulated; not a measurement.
{"formula": "Ba2Ti6O11N2", "space_group": "C2/m", "property": "effective masses", "method": {"name": "r²SCAN without spin–orbit coupling or phonons, as the bare bands' conductivity masses, averaged over each edge's carriers at 300 K", "program": "The DFT code and BoltzTraP2 26.3.1"}, "notes": ["A carrier's mass is the harmonic mean over directions.", "The distance to the next band is the least at one k-point, among the states within 0.1 eV of the edge.", "Values are capped at 50 mₑ. A heavier mass is only rough, and the interpolation's noise can make it far too light.", "Coordinates of k are in the reciprocal axes of the conventional cell.", "The remaining notes are on the crystal's structure and ground state.", "The gap in r²SCAN is typically 20 to 30% too narrow, by our tests."], "caution": "Some of these results are doubtful; see the notes after them.", "structure": {"cell": {"a": 15.149, "b": 3.915, "c": 9.172, "beta": 98.81}, "sites": [["Ba", "4i", 0.455, 0, 0.2355], ["Ti", "4i", 0.1216, 0, 0.0872], ["Ti", "4i", 0.1725, 0, 0.4417], ["Ti", "4i", 0.242, 0, 0.7582], ["O", "2a", 0, 0, 0], ["O", "4i", 0.0753, 0, 0.2876], ["O", "4i", 0.1271, 0, 0.6169], ["O", "4i", 0.1615, 0, 0.9085], ["O", "4i", 0.2428, 0, 0.2291], ["O", "4i", 0.3616, 0, 0.8913], ["N", "4i", 0.2962, 0, 0.5799]], "relaxed_in": "r²SCAN", "starting_structure": "a calculated one from the Alexandria database"}, "values": {"electron_mass_mₑ": 4.4, "electron_masses_by_direction_mₑ": {"along b": 1.6, "at 20° from [101]": 23, "at 8° from [10−1]": "over 50"}, "electron_density_of_states_mass_mₑ": 12, "effective_density_of_conduction_states_at_300_K_per_cm3": 1.1e+21, "conduction_bottom_at": "near k = (0.35, 0.14, −0.18)", "distance_to_the_next_conduction_band_eV": 0.01, "hole_mass_mₑ": 1.8, "hole_masses_by_direction_mₑ": {"at 6° from the normal to the ab plane": 1.3, "along b": 1.4, "at 6° from a": 6.8}, "hole_density_of_states_mass_mₑ": 1.9, "effective_density_of_valence_states_at_300_K_per_cm3": 6.7e+19, "valence_top_at": "Γ", "distance_to_the_next_valence_band_eV": 0.59}, "ground_state": {"method": "r²SCAN", "program": "dft", "energy_above_hull_meV_per_atom": 26, "magnetic_order": "none"}, "notes_on_the_results": {"notes": ["Electrons, whose edge lies at a point near k = (0.35, 0.14, −0.18): 1.57 mₑ along b, 22.7 at 20° from [101] and 100 at 8° from [10−1], with a harmonic mean of 4.36. Their density-of-states mass, with all bands and valleys, is 12.2 mₑ. At the edge's own wavevector, the next band lies 0.26 eV higher. Among the states within 0.1 eV of the edge, that vertical distance falls to about 0.01 eV.", "HSE06 puts the conduction bottom at zone-boundary point k = (1, 0, −0.5), so the electrons' masses may differ from these.", "The remaining notes are on the crystal's structure and ground state.", "Another structure of this formula, one from the Materials Project in space group Cm, lies 10 meV per atom below the crystal."], "on_the_method": {"known_error": "We have no test on bands as narrow as its electrons', whose masses depend strongly on the functional, and whose real carriers often hop as small polarons, while in our tests the holes' masses of nine semiconductors were 13% off HSE06's."}}, "run_times": {"this_property": ["r²SCAN single point with band energies, 5 runs (21 atoms, 36 k-points): from 8 s (bands at 64 k-points) to 25 s (bands at 320 k-points) on 16 vCPUs (AMD EPYC), summing to 86 s.", "r²SCAN single point with band energies (21 atoms, 36 k-points, bands at 1 k-point): 16 s on 4 vCPUs (Intel Xeon).", "BoltzTraP2, band interpolation and Boltzmann transport (21 atoms, 7 bands, 579 irreducible k-points): 8 s on 4 vCPUs (Intel Xeon).", "Together these used 25 vCPU-minutes."]}}